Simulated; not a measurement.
{"formula": "Hf2ZrAl", "space_group": "P4/mmm", "property": "surface energy and work function", "of": {"face": "(1 0 0)", "terminations": ["HfZr, with HfAl at 2.17 Å beneath it as cut", "HfAl, with HfZr at 2.17 Å beneath it as cut"]}, "method": {"name": "r²SCAN on a slab", "program": "dft", "known_error": "In our r²SCAN tests, work functions were 0.2 eV too low on average and up to 0.7 (37 faces of 16 crystals), and five elements' mean surface energies within 21% of measurement; compounds' are untested."}, "notes": ["The surface stress is rough: in our test on one face of a metal, it went from 0.8 to 1.9 N/m with the mesh and the thickness.", "The cut breaks 10.6 Hf–Al (3.07 Å), 10.6 Hf–Hf (3.07 Å), 10.6 Hf–Zr (3.07 Å) and 10.6 Zr–Al (3.07 Å) bonds per nm², for the two new faces together.", "The slab's two sides differ, so its energy and stress are their means, and any pair of numbers is in the order of the terminations.", "The slab is bare and stoichiometric. A learned potential (PET-OMat) chose its cut and starting positions, from which r²SCAN relaxed it, with its middle held. A reconstruction may have been missed, and no other thickness was tried.", "The values leave out spin–orbit coupling."], "structure": {"cell": {"a": 4.339, "c": 4.342}, "sites": [["Hf", "2e", 0, 0.5, 0.5], ["Zr", "1a", 0, 0, 0], ["Al", "1c", 0.5, 0.5, 0]], "relaxed_in": "r²SCAN", "starting_structure": "a calculated one from the Alexandria database", "slab": {"atoms": 16, "thickness_A": 17.4, "surface_cell": {"a": 4.34, "b": 4.34, "gamma": 90.0}}}, "values": {"mean_surface_energy_J_per_m2": 1.93, "work_function_eV": [4.13, 3.59], "mean_tensile_surface_stress_averaged_over_directions_N_per_m": 2.2, "outer_atoms_move_out_from_slab_middle_A": [{"Hf": -0.1, "Zr": -0.03}, {"Hf": -0.01, "Al": -0.1}]}, "ground_state": {"method": "r²SCAN", "program": "dft", "energy_above_hull_meV_per_atom": 31, "magnetic_order": "none"}, "run_times": {"this_property": ["The learned potential PET-OMat, first guess at the structure, which DFT may not use (4 atoms): 11 s on 4 vCPUs (AMD EPYC).", "The learned potential PET-OMat, screening and relaxations of candidate slabs, 4 runs (at most 112 atoms): from 20 s (1 face) to 94 s (13 faces) on 16 vCPUs, summing to 3.1 min.", "r²SCAN relaxation in a fixed cell, 4 runs (cell with vacuum): from 37 s to 1.9 min (both of those: 16 atoms, 81 k-points, 4 steps) on 16 vCPUs (Intel Xeon), summing to 5.1 min.", "r²SCAN single point, 5 runs: from 27 s (16 atoms, 169 k-points, cell with vacuum) to 66 s (20 atoms, 117 k-points, cell with vacuum) on 16 vCPUs, summing to 4.0 min.", "r²SCAN single point, 3 runs (4 atoms): from 20 s (2,535 k-points) to 51 s (2,574 k-points) on 4 vCPUs (Intel Xeon), summing to 1.7 min.", "Together these used 3.4 vCPU-hours.", "These runs were for 4 cuts of its faces together."]}}